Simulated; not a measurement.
{"formula": "PtN2S2", "space_group": "C2/m", "property": "point defect", "of": {"defect": "S vacancy"}, "method": {"name": "DD-RSH-CAM supercell at one k-point, with the atoms held where r²SCAN+rVV10 left them after a search in PBEsol, and corrected for its size", "program": "VASP 6.6.1, with our DFT code for the band gap and the permittivities, and pydefect 0.10.1 for the correction", "known_error": "Seven anion vacancies' levels were 0.2 eV from measured ones on average."}, "notes": ["Charges from +2 to −4 were calculated, in a supercell of 60 atoms whose images lie 10.6 Å apart. There, at one mean-value k-point, away from Γ, VASP relaxed 23 defect structures with PBEsol, and then, with r²SCAN+rVV10, the best at each charge that the defect held. A relaxation stops, often at its first step in the second functional, once it is predicted to gain under 4 meV more in the first or 8 meV in the second, and that gain is counted. One that runs out of steps may have up to 50 meV left. The size correction (after Kumagai and Oba) uses a static permittivity of 2.9 to 9.4 by axis.", "Each charge's spin was chosen at a k-point that splits degenerate levels, and in PBEsol unless another came close there, so a higher one may be the true one.", "The remaining notes are on the crystal's structure and ground state.", "The gap in r²SCAN+rVV10 is typically 20 to 30% too narrow, by our tests."], "caution": "Some of these results are doubtful; see the notes after them.", "structure": {"cell": {"a": 6.117, "b": 3.528, "c": 9.237, "beta": 95.18}, "sites": [["Pt", "2a", 0, 0, 0], ["N", "4i", 0.0416, 0, 0.45], ["S", "4i", 0.3149, 0, 0.8651]], "relaxed_in": "r²SCAN+rVV10", "starting_structure": "a calculated one from the Alexandria database"}, "values": {"host_band_gap_eV": 3.09, "stable_charges": [2, 1, 0, -1, -2], "transition_levels": [{"charges": "+2/+1", "above_valence_band_eV": 0.19, "below_conduction_band_eV": 2.9}, {"charges": "+1/0", "above_valence_band_eV": 1.01, "below_conduction_band_eV": 2.08}, {"charges": "0/-1", "above_valence_band_eV": 1.88, "below_conduction_band_eV": 1.21}, {"charges": "-1/-2", "above_valence_band_eV": 2.8, "below_conduction_band_eV": 0.28}]}, "ground_state": {"method": "r²SCAN+rVV10", "program": "our DFT code", "energy_above_hull_meV_per_atom": 20, "magnetic_order": "none"}, "notes_on_the_results": {"notes": ["VASP then ran DD-RSH-CAM on five of the defect's structures and on the perfect cell, with the atoms held. Those are the states that were stable in r²SCAN or might become so, and the hybrid hasn't tested any other charge. The valence-band top is the perfect cell's highest level, moved by r²SCAN's step from its k-point to the true top, and the gap of 3.1 eV is DD-RSH-CAM's by our DFT code. These values leave out spin–orbit coupling, which narrows the ground state's gap by 0.05 eV. DD-RSH-CAM's share of exact exchange falls from 100% at short range to 15% at long range, which is the inverse of the crystal's electronic permittivity, and is half way between at 0.4 Å. Where a band edge is made of d levels whose shell isn't full, DD-RSH-CAM's gap can be far too wide: by 1 to 3 eV in the monoxides from MnO to NiO (Liu et al., 2020, J. Phys.: Condens. Matter 32, 015502). In our tests it is 0.7 eV too wide in TiO₂, whose shell is empty, and in LiCoO₂, whose cobalt has no moment, it is 6.5 eV where HSE06 gives 4.2.", "As the Fermi level rises through the gap, the defect's charge goes from +2 to +1, then 0, then −1, then −2. (+2/+1) lies 0.19 eV above the valence-band top and 2.90 eV below the conduction-band bottom. (+1/0) lies 1.01 eV above the valence-band top and 2.08 eV below the conduction-band bottom. (0/−1) lies 1.88 eV above the valence-band top and 1.21 eV below the conduction-band bottom. (−1/−2) lies 2.80 eV above the valence-band top and 0.28 eV below the conduction-band bottom.", "Counting from the valence-band top, the study from r²SCAN+rVV10's energies, in HSE06's gap of 2.7 eV, has (+1/0) at 0.66 eV; (0/−1) at 2.03 eV; (−1/−2) at 2.56 eV. That puts (+1/0) 2.00 eV, (0/−1) 0.64 eV and (−1/−2) 0.11 eV below HSE06's conduction-band bottom.", "At a charge of 0, its 3 nearest Pt (at first 2.39 Å away) move about 0.05 Å inwards. At a charge of −1, with one unpaired electron and 90% of the atoms' spin on three Pt and three S, its 3 nearest Pt (at first 2.39 Å away) move by under 0.05 Å on average. At a charge of +1, with one unpaired electron and 66% of the atoms' spin on three S and three Pt, its 3 nearest Pt (at first 2.39 Å away) move by under 0.05 Å on average. At a charge of −2, with two unpaired electrons and 89% of the atoms' spin on three Pt and three S, its 3 nearest Pt (at first 2.39 Å away) move about 0.05 Å inwards. At a charge of +2, its 3 nearest Pt (at first 2.39 Å away) move by under 0.05 Å on average.", "At a charge of −1, DD-RSH-CAM leaves a force of 0.8 eV/Å, net of any in the perfect cell, on an atom, so that state might gain up to some tenths of an eV by relaxing.", "That near the valence-band top, and at so high a charge, (+2/+1) may not lie in the gap at all, given the error of the correction for the cell's size. That near the conduction-band bottom, and at so high a charge, (−1/−2) may not lie in the gap at all, given the error of the correction for the cell's size."]}, "run_times": {"this_property": ["Our DFT code, r²SCAN DFPT permittivity and Born charges with their ground state (5 atoms, 192 k-points, further k-points of its own for the field's response): 14 s on 16 vCPUs (AMD EPYC).", "Our DFT code, RPA@r²SCAN dielectric matrix at one q-point with its ground state (5 atoms, 9 k-points, 891 empty bands, 150 eV screening cutoff): 20 s on 4 vCPUs (Intel Xeon).", "Our DFT code, DD-RSH-CAM single point (5 atoms, 98 k-points): 21 s on 16 vCPUs (AMD EPYC).", "Our DFT code, DD-RSH-CAM's screened stand-in single point with band energies (5 atoms, 98 k-points, bands at 10 k-points): 50 s on 16 vCPUs (Intel Xeon).", "Our DFT code, r²SCAN single point, 2 runs (5 atoms): 5 s (98 k-points) and 11 s (384 k-points) on 4 vCPUs (AMD EPYC).", "Our DFT code, r²SCAN single point with band energies, 3 runs (5 atoms, 98 k-points): from 5 s (bands at 15 k-points) to 8 s (bands at 165 k-points) on 4 vCPUs (AMD EPYC), summing to 19 s.", "Our DFT code, HSE06 single point with band energies (5 atoms, 98 k-points, bands at 10 k-points): 47 s on 16 vCPUs (AMD EPYC).", "Our DFT code, r²SCAN single point with band energies (5 atoms, 192 k-points, bands at 4 k-points): 6 s on 4 vCPUs (AMD EPYC).", "Our DFT code, r²SCAN DFPT Γ-point phonons, permittivity and Born charges with their ground state (5 atoms, 192 k-points, further k-points of its own for the field's response): 28 s on 16 vCPUs (AMD EPYC).", "pydefect, finite-size charge corrections, 31 runs: 2 to 3 s each on 4 vCPUs, summing to 70 s.", "Its runs, timed or not, include those on the perfect crystal, and the semilocal search for the defect's structures."]}}